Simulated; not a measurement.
{"formula": "AlSbSe3", "space_group": "Cmc2_1", "property": "spin–orbit splittings at the band edges", "method": {"name": "r²SCAN with spin–orbit coupling", "program": "dft", "known_error": "In our tests on 11 semiconductors with no atom heavier than tellurium, r²SCAN's split-off energies were typically 5% under the measured ones (in Carrier and Wei, arXiv:cond-mat/0403409), while its gaps are usually too narrow, and its spin splittings have had only one test against measurement (Sakano et al., arXiv:1205.3005)."}, "notes": ["The bands, and so the gap, were made self-consistent with spin–orbit coupling, with no atom moved.", "Coordinates of k are in the reciprocal axes of the conventional cell.", "The remaining notes are on the crystal's structure and ground state.", "The gap in r²SCAN+rVV10 is typically 20 to 30% too narrow, by our tests.", "With spin–orbit coupling a gap in r²SCAN+rVV10 is usually too narrow, so it needn't be nearer the real one than the gap without."], "values": {"r²SCAN_gap_without_the_coupling_eV": 1.66, "r²SCAN_gap_with_the_coupling_eV": 1.53, "valence_top_at": "near k = (0.17, 1, 0)", "conduction_bottom_at": "near k = (0, 0.08, 0)", "valence_spin_splitting_meV": 65, "conduction_spin_splitting_meV": 20, "conduction_spin_splitting_coefficient_α_eV_Å": 0.42}, "structure": {"cell": {"a": 3.969, "b": 21.925, "c": 6.336}, "sites": [["Al", "4a", 0, 0.1111, 0], ["Sb", "4a", 0, 0.3423, 0.0627], ["Se", "4a", 0, 0.0859, 0.3596], ["Se", "4a", 0, 0.2091, 0.8424], ["Se", "4a", 0, 0.4365, 0.3355]], "relaxed_in": "r²SCAN+rVV10", "starting_structure": "a calculated one from the Alexandria database"}, "ground_state": {"method": "r²SCAN+rVV10", "program": "dft", "energy_above_hull_meV_per_atom": 32, "magnetic_order": "none"}, "notes_on_the_results": {"notes": ["Without the coupling, neither edge is a threefold level that lies clear of the other bands, so no split-off energy is given.", "Spins at the valence edge: the band's two branches lie 65 meV apart, with their spins along [0 1 0]. The edge is a valley away from the k-points at which time reversal makes them meet, so it has no linear coefficient. Of such points the band comes nearest to the edge at the zone-boundary point k = (0, 1, 0), 183 meV lower, near which its branches part by 2αk, with α of 0.59 eV Å along [0 1 0], 0.36 along [1 0 0], and next to nothing at right angles to both.", "Spins at the conduction edge: the band's two branches lie 20 meV apart. The edge lies 0.024 Å⁻¹ from Γ, where time reversal makes them meet, and 6.2 meV lower than the band there. Near Γ they part by 2αk, with a linear coefficient α of 0.42 eV Å along [0 1 0] and next to nothing across it. The spins keep mostly to one axis, along [1 0 0]. Their component along it makes up 100% of their squared length, with each direction of k weighted by its splitting squared. Rashba's pattern makes up 54% of the spins' squared length, with the same weights."]}, "run_times": {"this_property": ["r²SCAN single point, 2 runs (10 atoms): 20 s (144 k-points) and 23 s (36 k-points) on 4 vCPUs.", "r²SCAN single point with band energies, 2 runs (10 atoms, 36 k-points): 16 s (bands at 25 k-points) and 31 s (bands at 63 k-points) on 4 vCPUs (Intel Xeon).", "r²SCAN+SOC single point with band energies (10 atoms, 36 k-points, with a search for the band edges over many further k-points): 45 s on 16 vCPUs (AMD EPYC).", "Together these used 18 vCPU-minutes."]}}